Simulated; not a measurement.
{"formula": "InGeSbO6", "space_group": "P4_2nm", "property": "Bader charges", "method": {"name": "r²SCAN, with Bader's analysis of the density", "program": "our DFT code", "known_error": "In our tests on over 100 crystals, our DFT code's and VASP's mean charges of an element differed by 0.01 e in the median, and by about 0.3 e at most, in perchlorates, where our DFT code's match a calculation with all the electrons."}, "notes": ["A Bader charge is not an oxidation state: in a salt it's usually smaller, and in an alloy it also counts how the atoms share the space.", "Our own script averages the atoms' charges, and gives any maximum of the density on a bond between two like atoms of a non-metal or metalloid to those atoms.", "The values leave out spin–orbit coupling.", "The remaining notes are on the crystal's structure and ground state.", "The gap of an oxide of Zn, Cd, In or tetravalent Sn in r²SCAN is often half the real one."], "values": {"mean_charges_e": {"In": 2.05, "Ge": 2.58, "Sb": 3.09, "O": -1.29}, "mean_basin_volumes_Å3": {"In": 11.0, "Ge": 6.2, "Sb": 9.1, "O": 12.4}}, "structure": {"cell": {"a": 4.662, "c": 9.251}, "sites": [["In", "2a", 0, 0, 0], ["Ge", "2a", 0, 0, 0.332], ["Sb", "2a", 0, 0, 0.667], ["O", "4c", 0.1801, 0.1801, 0.4937], ["O", "4c", 0.1976, 0.1976, 0.1817], ["O", "4c", 0.2089, 0.2089, 0.8224]], "relaxed_in": "r²SCAN", "starting_structure": "a calculated one from the Alexandria database"}, "ground_state": {"method": "r²SCAN", "program": "our DFT code", "energy_above_hull_meV_per_atom": 46, "magnetic_order": "none"}, "run_times": {"this_property": ["Our DFT code, r²SCAN single point with Bader charges (18 atoms, 192 k-points): 41 s on 4 vCPUs (AMD EPYC)."]}}